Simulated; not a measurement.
{"material": "Pt2Ga3", "space_group": "P-3m1 (164)", "method": "Plane-wave PAW DFT in our DFT code, on a perfect, fully ordered crystal, which may really be disordered, or stable only at another pressure or temperature. The main method, r²SCAN, relaxed it at 0 K within its space group, and searched its primitive cell for a lower electronic or magnetic state. Its Fermi surface is in r²SCAN, PBEsol, LAK (the meta-GGA of Lebeda, Aschebrock and Kümmel), HSE06 and r²SCAN with spin–orbit coupling, all from that structure and any moments, with no further search. Spin–orbit coupling is left out unless it's named. The interpolated bands were cut into sheets at a row of energies, for a thermal mean at 295 K, and Chambers's formula was summed over the electrons' semiclassical orbits on them, without magnetic breakdown. Except in any section on phonons, the scattering isn't calculated. Every state is assumed to have either the same mean free path λ or the same relaxation time, whose size then cancels from the weak-field Hall coefficient.", "definitions": "The Hall tensor R is that of E = (R B) × J, and is negative for electrons. Its mean is a third of its trace. The Hall density is 1/|eR|, from that mean, and counts the carriers only for a single round pocket. ρλ is the resistivity times an equal path, and its mean is that of the mean conductivity. The Hall mobility is the size of the mean R over the mean resistivity, so in an anisotropic metal it mixes directions. It's left out where the anisotropy is extreme, or puts it above the mobility for every choice of axes. The ballistic conductance is per area of the named plane. x lies along a, y in the plane of a and b, and z at right angles to both.", "tests": "Our tests, as shares of a Hall tensor's largest component (or of 0.5e-10 m³/C, if that is more), for assumed scattering: in the main method, finer meshes and sheets moved about 4,000 metals' tensors at 0 K by a median 0.3%, about one in 100 by over 10%, and the worst by 56%. Our own sum over the triangles stands in for the orbits where the usual sheets failed, where ρλ differs over tenfold between directions, or where the tensors at 0 and 295 K lie very far apart. In PBEsol, VASP with BoltzTraP2 repeated 131 cells of up to 8 atoms within a median 2.5% for equal paths and 5% for equal times, though a tenth were over about 20% off, and the worst 73%. The finer settings moved the mean transverse magnetoresistance at 100 T nm by a median 0.3% of itself and up to 20%, where it's over 0.001%. HSE06's k-mesh is twice as coarse as the others', and neither it nor the phonons' meshes were tested.", "lab_check": "Our Hall coefficients missed their lab check, which was fixed beforehand for equal paths. In 15 nonmagnetic compounds at room temperature, two of them silicides and none an aluminide, the main method's differed from the measured ones by a median 59%, with one sign wrong, and 5 of 14 elements' signs were wrong too. For equal times the compounds' differed by 57%, with no sign wrong. With the phonons' own scattering they differed by 39%, with no sign wrong, in the 14 that gave a value. Most of the measurements are of films or were read off figures, and three doubtful ones were left out. Other studies of three of our worst misses, which we looked for only afterwards, differ from those used by up to tenfold and lie nearer to ours, so these figures may overstate our errors up to twofold.", "series": ["The Ga–Pt system: Hall coefficients", "Crystals in P-3m1 with 2 Pt and 1+2 X in the primitive cell: Hall coefficients"], "with_the_phonons'_scattering": {"method": "The linearised Boltzmann equation was solved at 295 K, at each functional's own 0 K lattice and without spin–orbit coupling, with harmonic phonons and their couplings from density-functional perturbation theory. It leaves out thermal expansion, anharmonicity, defects and all other scattering. The mean free path is ρλ over the resistivity, averaged over three axes.", "by_method": {"r²SCAN": {"Hall_coefficient_1e-10_m3_C": {"field along a": 5.61, "field along c": 4.89, "mean": 5.37}, "resistivity_uohm_cm": {"along a": 18.5, "along c": 41.3, "mean": 22.7}, "mean_free_path_nm": 6.78, "Hall_mobility_cm2_V_s": 24.0, "cell_lengths_A": [4.245, 4.245, 5.242]}}, "the_resistivity's_lab_check": "This method missed its lab check. At room temperature the main method differed from the measured phonon-limited resistivities of 10 compounds by a factor of 1.6 on average (7 too low). Studies of one compound can differ by 70%. It differed from 16 less certain values, most of which include defects' resistance, by a factor of 1.9 on average (15 too low)."}, "Hall_coefficient_at_295_K_for_assumed_scattering_1e-10_m3_C": {"r²SCAN": {"equal_mean_free_paths": {"field along a": 5.04, "field along c": 3.43, "mean": 4.5}, "equal_relaxation_times": {"field along a": 5.28, "field along c": 4.48, "mean": 5.02}}, "PBEsol": {"equal_mean_free_paths": {"field along a": 8.32, "field along c": 4.06, "mean": 6.9}, "equal_relaxation_times": {"field along a": 6.58, "field along c": 4.73, "mean": 5.96}}, "LAK": {"equal_mean_free_paths": {"field along a": 3.97, "field along c": 4.59, "mean": 4.18}, "equal_relaxation_times": {"field along a": 4.58, "field along c": 4.88, "mean": 4.68}}, "HSE06": {"equal_mean_free_paths": {"field along a": 3.56, "field along c": 4.16, "mean": 3.76}, "equal_relaxation_times": {"field along a": 4.57, "field along c": 4.73, "mean": 4.62}}, "r²SCAN with spin–orbit coupling": {"equal_mean_free_paths": {"field along a": 5.42, "field along c": 3.66, "mean": 4.83}, "equal_relaxation_times": {"field along a": 4.68, "field along c": 4.34, "mean": 4.57}}}, "its_mean_for_equal_paths": {"sign": "All 5 methods with a value have it positive, though they share that assumption.", "range_across_methods_1e-10_m3_C": 3.14, "as_percent_of_their_mean_size": 65.0}, "from_that_mean": {"r²SCAN": {"sign": "as of holes", "Hall_density_1e22_per_cm3": 1.39, "Hall_density_per_atom": 0.227, "Hall_mobility_for_each_nm_of_path_cm2_V_s": 2.87}, "PBEsol": {"sign": "as of holes", "Hall_density_1e22_per_cm3": 0.904, "Hall_density_per_atom": 0.148, "Hall_mobility_for_each_nm_of_path_cm2_V_s": 4.02}, "LAK": {"sign": "as of holes", "Hall_density_1e22_per_cm3": 1.49, "Hall_density_per_atom": 0.244, "Hall_mobility_for_each_nm_of_path_cm2_V_s": 2.45}, "HSE06": {"sign": "as of holes", "Hall_density_1e22_per_cm3": 1.66, "Hall_density_per_atom": 0.272, "Hall_mobility_for_each_nm_of_path_cm2_V_s": 2.29}, "r²SCAN with spin–orbit coupling": {"sign": "as of holes", "Hall_density_1e22_per_cm3": 1.29, "Hall_density_per_atom": 0.211, "Hall_mobility_for_each_nm_of_path_cm2_V_s": 2.96}}, "by_band_in_r²SCAN_for_equal_paths": {"about": "The bands near the Fermi level, upwards in energy, but for those with next to no part. Two that a screw axis sticks together on a face of the zone count as one.", "bands": [{"percent_of_the_conductivity": 19.9, "part_of_the_mean_Hall_coefficient_1e-10_m3_C": 1.75}, {"percent_of_the_conductivity": 33.2, "part_of_the_mean_Hall_coefficient_1e-10_m3_C": 1.2}, {"percent_of_the_conductivity": 46.9, "part_of_the_mean_Hall_coefficient_1e-10_m3_C": 1.55}]}, "magnetoresistance": {"about": "The rise of the resistivity in a field, in % and to no finer than 0.001, for equal paths. It depends only on the field times the path. A mean is over fields and currents along x, y and z. These values have no lab check.", "transverse_mean": {"r²SCAN": {"100 T nm": 0.93, "1000 T nm": 30.0}, "PBEsol": {"100 T nm": 1.5, "1000 T nm": 34.0}, "LAK": {"100 T nm": 0.62, "1000 T nm": 20.0}, "HSE06": {"100 T nm": 0.72, "1000 T nm": 23.0}, "r²SCAN with spin–orbit coupling": {"100 T nm": 0.81, "1000 T nm": 28.0}}, "longitudinal_mean": {"r²SCAN": {"100 T nm": 0.46, "1000 T nm": 11.0}, "PBEsol": {"100 T nm": 0.81, "1000 T nm": 16.0}, "LAK": {"100 T nm": 0.29, "1000 T nm": 8.0}, "HSE06": {"100 T nm": 0.37, "1000 T nm": 9.1}, "r²SCAN with spin–orbit coupling": {"100 T nm": 0.33, "1000 T nm": 9.0}}, "in_r²SCAN_at_100_T_nm": {"field along x": {"current along x": 0.38, "current along y": 0.66, "current along z": 1.6}, "field along y": {"current along x": 0.66, "current along y": 0.37, "current along z": 1.6}, "field along z": {"current along x": 0.49, "current along y": 0.49, "current along z": 0.64}}}, "Fermi_surface": {"r²SCAN": {"rho_lambda_1e-16_ohm_m2": {"along a": 13.1, "along c": 25.4, "mean": 15.7}, "mean_speed_1e5_m_s": 9.46, "ballistic_conductance_1e15_S_m2": {"(0001)": 0.353, "(10-10)": 0.535, "(11-20)": 0.524, "(10-11)": 0.493}}, "PBEsol": {"rho_lambda_1e-16_ohm_m2": {"along a": 14.6, "along c": 26.5, "mean": 17.2}, "mean_speed_1e5_m_s": 9.16, "ballistic_conductance_1e15_S_m2": {"(0001)": 0.329, "(10-10)": 0.486, "(11-20)": 0.472, "(10-11)": 0.451}}, "LAK": {"rho_lambda_1e-16_ohm_m2": {"along a": 14.2, "along c": 28.1, "mean": 17.0}, "mean_speed_1e5_m_s": 10.7, "ballistic_conductance_1e15_S_m2": {"(0001)": 0.322, "(10-10)": 0.49, "(11-20)": 0.484, "(10-11)": 0.451}}, "HSE06": {"rho_lambda_1e-16_ohm_m2": {"along a": 13.8, "along c": 26.2, "mean": 16.4}, "mean_speed_1e5_m_s": 11.4, "ballistic_conductance_1e15_S_m2": {"(0001)": 0.338, "(10-10)": 0.507, "(11-20)": 0.496, "(10-11)": 0.471}}, "r²SCAN with spin–orbit coupling": {"rho_lambda_1e-16_ohm_m2": {"along a": 13.6, "along c": 27.6, "mean": 16.3}, "mean_speed_1e5_m_s": 8.98, "ballistic_conductance_1e15_S_m2": {"(0001)": 0.329, "(10-10)": 0.514, "(11-20)": 0.51, "(10-11)": 0.468}}}, "at_0_K": {"Hall_coefficient_1e-10_m3_C": {"r²SCAN": {"equal_mean_free_paths": {"field along a": 4.06, "field along c": 3.14, "mean": 3.75}, "equal_relaxation_times": {"field along a": 5.22, "field along c": 4.42, "mean": 4.96}}}, "largest_change_of_a_component_with_finer_meshes_and_sheets_in_r²SCAN": {"equal_mean_free_paths": {"1e-10_m3_C": 0.008, "percent_of_the_largest_component": 0.2}, "equal_relaxation_times": {"1e-10_m3_C": 0.009, "percent_of_the_largest_component": 0.2}}}, "second_code": {"method": "VASP 6.6.1's PBEsol bands on the same structure, interpolated by BoltzTraP2 and summed at 295 K by our own code. That interpolation converges slowly where bands cross, so its values on a coarser mesh are given too.", "Hall_coefficient_1e-10_m3_C_from_7450_distinct_k_points": {"equal_mean_free_paths": {"field along a": 8.2, "field along c": 4.11, "mean": 6.83}, "equal_relaxation_times": {"field along a": 6.0, "field along c": 4.65, "mean": 5.55}}, "Hall_coefficient_1e-10_m3_C_from_3230_distinct_k_points": {"equal_mean_free_paths": {"field along a": 8.06, "field along c": 4.15, "mean": 6.76}, "equal_relaxation_times": {"field along a": 5.77, "field along c": 4.64, "mean": 5.39}}, "largest_difference_from_dft's_PBEsol_as_percent_of_its_largest_component": {"equal_mean_free_paths": 1.5, "equal_relaxation_times": 8.8}}, "copper_calculated_likewise": {"Hall_coefficient_at_295_K_1e-10_m3_C": {"with_the_phonons'_scattering": {"r²SCAN": -0.399, "PBEsol": -0.389, "RPBE": -0.477}, "equal_mean_free_paths": {"r²SCAN": -0.357, "PBEsol": -0.358, "LAK": -0.35, "HSE06": -0.375}, "equal_relaxation_times": {"r²SCAN": -0.452, "PBEsol": -0.453, "LAK": -0.444, "HSE06": -0.472}}, "transverse_magnetoresistance_at_100_T_nm_percent": {"r²SCAN": 0.027, "PBEsol": 0.027, "LAK": 0.027, "HSE06": 0.028}}, "structure_in_r²SCAN": {"conventional_cell": {"lengths_A": [4.2455, 4.2455, 5.2417], "angles_deg": [90.0, 90.0, 120.0]}, "primitive_vectors_A": [[4.2455, 0.0, 0.0], [-2.1227, 3.6767, 0.0], [0.0, 0.0, 5.2417]], "fractional_sites": [["Pt", 0.3333, 0.6667, 0.166], ["Pt", 0.6667, 0.3333, 0.834], ["Ga", 0.0, 0.0, 0.0], ["Ga", 0.3333, 0.6667, 0.6439], ["Ga", 0.6667, 0.3333, 0.3561]]}, "run_times": ["r²SCAN relaxation of the crystal, with a search for lower electronic states, in our DFT code (5 atoms): 138 s on 32 vCPUs (AMD EPYC 9755).", "r²SCAN Fermi sheets at 295 K, with their orbits in a magnetic field, in our DFT code (5 atoms): 56 s on 16 vCPUs (AMD EPYC 9R45).", "r²SCAN Fermi sheets at 0 K, with their orbits in a magnetic field, in our DFT code, 2 runs (5 atoms): 24 to 69 s each on 16 vCPUs (Intel Xeon).", "PBEsol Fermi sheets at 295 K, with their orbits in a magnetic field, in our DFT code (5 atoms): 246 s on 16 vCPUs (AMD EPYC 9755).", "LAK Fermi sheets at 295 K, with their orbits in a magnetic field, in our DFT code (5 atoms): 57 s on 16 vCPUs (Intel Xeon).", "HSE06 Fermi sheets at 295 K, with their orbits in a magnetic field, in our DFT code (5 atoms): 52 s on 16 vCPUs (Intel Xeon).", "r²SCAN with spin–orbit coupling Fermi sheets at 295 K, with their orbits in a magnetic field, in our DFT code (5 atoms): 169 s on 16 vCPUs (Intel Xeon).", "r²SCAN phonons and their Hall coefficient, in our DFT code (5 atoms): 2,240 s on 32 vCPUs (AMD EPYC 9755)."]}